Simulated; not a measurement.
{"formula": "CaMn(BO3)2", "space_group": "R-3", "property": "band gap", "method": {"name": "HSE06, without phonons or spin–orbit coupling", "program": "dft", "known_error": "In our tests on 44 magnetic insulators of 3d metals, HSE06 missed the measured gap, mostly an edge of absorption, by 0.7 eV on average, and was usually too wide."}, "notes": ["Whether the gap is direct is judged in the zone of the magnetic cell, which is twice as large as the crystal's primitive cell and folds its bands.", "Excitations within a partly filled d shell can absorb light far below this gap.", "The remaining notes are on the crystal's structure and ground state.", "r²SCAN+U can choose the wrong magnetic order, or give one to a crystal that really has none."], "values": {"band_gap_eV": 3.79, "gap_type": "indirect", "least_direct_gap_eV": 3.85, "sizes_of_the_largest_moments_within_atomic_spheres_μB": {"Mn": 2.67}}, "structure": {"cell": {"a": 4.718, "c": 15.636}, "sites": [["Ca", "3a", 0, 0, 0], ["Mn", "3b", 0, 0, 0.5], ["B", "6c", 0, 0, 0.2333], ["O", "18f", 0.0226, 0.4005, 0.9044]], "relaxed_in": "r²SCAN+U (U = 1.7 eV on Mn)", "starting_structure": "a calculated one from the Open Quantum Materials Database"}, "ground_state": {"method": "r²SCAN+U", "program": "dft", "energy_above_hull_meV_per_atom": 11, "band_gap_eV": 2.6, "magnetic_order": "antiferromagnetic"}, "run_times": {"this_property": ["HSE06 single point with band energies (20 atoms, 49 k-points, bands at 5 k-points, spin-polarised): 42 s on 16 vCPUs (AMD EPYC)."]}}